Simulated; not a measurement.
{"series": "CH3CHCH2* → CH2CHCH2* + H* on δ-Ni₂Si(100)", "what_changes": "the layer that covers the face", "about": "These values are gathered from the members' own records, and the series may have further members that aren't given here. A pair of members is compared in the methods that have both. The methods disagree on it if two put it in opposite orders, each by more than any stated margin, and it's otherwise too close to tell if one is within that margin. Signs are counted likewise. A percentage is null where the mean size is within the margin. Agreement between methods doesn't show that they're right.", "quantities": [{"quantity": "the top above the free molecule, in eV", "methods_and_checks": ["Plane-wave PAW DFT. rev-vdW-DF2 made the structures and vibrations, from starts that learned potentials proposed, and r²SCAN+rVV10, optB88-vdW and RPBE are single points on those structures. optB88-vdW is close kin to rev-vdW-DF2, so their agreement shows little. RPBE has no dispersion, so it binds large fragments too weakly, to the slab and to each other. A star marks what is adsorbed. Energies are electronic, with no zero-point energy unless they say so. PET-MAD ran with D3 dispersion. A covered cell keeps its whole layer, and no barrier to getting through that is counted. Against 15 barriers of small molecules on Ru, Rh, Ir and NiAl, derived from measurements (three are those of functionals that match molecular beams, one of them RPBE), the mean absolute error was 0.41 eV (46% of the mean size) in rev-vdW-DF2, 0.50 (55%) in r²SCAN+rVV10, 0.35 (39%) in optB88-vdW and 0.16 (18%) in RPBE. On average rev-vdW-DF2 put the 7 from the gas 0.56 eV (77%) too low, the 5 splittings on the surface 0.29 eV (31%) too low and the 3 recombinations 0.28 eV (22%) too high. In rev-vdW-DF2, 29 differences between them of over 0.2 eV (0.87 on average) were 58% off, and 86% had the right sign. So rev-vdW-DF2 missed our pass mark (0.2 eV and 25%, with differences under 50% off and 85% right in sign). RPBE met it. Trends between faces are barely tested. No measured case had a halogen, a precursor or a large ligand, or was on Mo or a silicide. That check is of clean faces. Among spectators only two values were checked, water's binding among O on Ru and CO's barrier to burning among O on Rh (with 0.44 of a layer, against the measured 0.5), and the mean absolute error was 0.18 eV (20% of the mean size) in rev-vdW-DF2, 0.33 (37%) in r²SCAN+rVV10, 0.18 (21%) in optB88-vdW and 0.27 (30%) in RPBE. These are too few for a pass."], "members": [{"member": "none", "rev-vdW-DF2": -0.71, "r²SCAN+rVV10": -0.91, "optB88-vdW": -0.59, "RPBE": 0.2}, {"member": "Si*, 14 in the cell, or 13.4 a nm²", "note": "Its own record lists doubts.", "rev-vdW-DF2": -0.36, "r²SCAN+rVV10": -0.64, "optB88-vdW": -0.3, "RPBE": 0.38}], "agreement": {"margin": 0.05, "all methods but RPBE": {"on_each_member's_sign": {"agree": 2, "disagree": 0}, "on_each_pair's_order": {"agree": 1, "disagree": 0}}, "all methods": {"on_each_member's_sign": {"agree": 0, "disagree": 2}, "on_each_pair's_order": {"agree": 1, "disagree": 0}}, "r²SCAN+rVV10 against rev-vdW-DF2": {"on_each_member's_sign": {"agree": 2, "disagree": 0}, "on_each_pair's_order": {"agree": 1, "disagree": 0}, "mean_difference": -0.24, "mean_absolute_difference_as_percent_of_the_mean_size": 44.9, "mean_absolute_difference_in_changes_between_members_as_percent_of_their_mean_size": 22.9}, "optB88-vdW against rev-vdW-DF2": {"on_each_member's_sign": {"agree": 2, "disagree": 0}, "on_each_pair's_order": {"agree": 1, "disagree": 0}, "mean_difference": 0.09, "mean_absolute_difference_as_percent_of_the_mean_size": 16.8, "mean_absolute_difference_in_changes_between_members_as_percent_of_their_mean_size": 17.1}, "RPBE against rev-vdW-DF2": {"on_each_member's_sign": {"agree": 0, "disagree": 2}, "on_each_pair's_order": {"agree": 1, "disagree": 0}, "mean_difference": 0.825, "mean_absolute_difference_as_percent_of_the_mean_size": 154.2, "mean_absolute_difference_in_changes_between_members_as_percent_of_their_mean_size": 48.6}}}]}